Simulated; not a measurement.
{"formula": "CdSnP14", "space_group": "Pnma", "property": "elastic stiffness", "method": {"name": "r²SCAN, from the stresses under strains of about 1% with the atoms relaxed, at 0 K", "program": "dft", "known_error": "In our tests of r²SCAN on semiconductors and insulators without moments, the bulk modulus was typically 6% from the measured one (167 crystals), and the shear modulus 4%, mostly too high (57)."}, "notes": ["The constants are the independent ones, in Voigt's notation, with x along a and y in the plane of a and b.", "The first three moduli are a polycrystal's, as Hill's means of Reuss's and Voigt's bounds, and they give the sound speeds and the Debye temperature. The hydrostatic bulk modulus is a single crystal's, in the limit of zero pressure. The minimum conductivity is Cahill's estimate of what vibrations alone would carry in the same solid fully disordered, at high temperature, and isn't the crystal's.", "An elastically stable crystal can still have unstable vibrations.", "The values leave out spin–orbit coupling.", "The remaining notes are on the crystal's structure and ground state.", "The gap in r²SCAN is typically 20 to 30% too narrow, by our tests."], "caution": "Some of these results are doubtful; see the notes after them.", "values": {"bulk_modulus_GPa": 25.9, "shear_modulus_GPa": 16.9, "young_modulus_GPa": 41.6, "poisson_ratio": 0.23, "elastically_stable": true, "elastic_constants_GPa": {"C11": 26.9, "C12": 7.6, "C13": 8.0, "C22": 172, "C23": 16.6, "C33": 34.5, "C44": 19.4, "C55": 12.7, "C66": 6.8}, "density_g_per_cm3": 3.06, "hydrostatic_bulk_modulus_GPa": 18.7, "bulk_modulus_bounds_GPa": [18.7, 33.1], "shear_modulus_bounds_GPa": [12.5, 21.2], "universal_anisotropy_index": 4.3, "bulk_over_shear_modulus": 1.54, "young_moduli_along_x_y_z_GPa": [25.0, 164, 30.9], "linear_compressibilities_along_x_y_z_per_TPa": [30.3, 2.46, 20.8], "longitudinal_sound_speed_km_per_s": 3.98, "transverse_sound_speed_km_per_s": 2.35, "mean_sound_speed_km_per_s": 2.6, "debye_temperature_K": 274, "minimum_lattice_thermal_conductivity_W_per_m_K": 0.6}, "structure": {"cell": {"a": 13.253, "b": 9.841, "c": 11.062}, "sites": [["Cd", "4c", 0.1792, 0.25, -0.0044], ["Sn", "4c", 0.3315, 0.25, 0.6002], ["P", "4c", 0.0267, 0.25, 0.8372], ["P", "4c", 0.0904, 0.25, 0.393], ["P", "4c", 0.3281, 0.25, 0.8439], ["P", "4c", 0.452, 0.25, 0.2237], ["P", "8d", 0.024, 0.5758, 0.8473], ["P", "8d", 0.0594, 0.082, 0.7115], ["P", "8d", 0.0808, 0.5784, 0.4102], ["P", "8d", 0.139, 0.0458, 0.1356], ["P", "8d", 0.18, 0.0763, 0.3251]], "relaxed_in": "r²SCAN", "starting_structure": "a calculated one from the Materials Project"}, "ground_state": {"method": "r²SCAN", "program": "dft", "energy_above_hull_meV_per_atom": 0, "magnetic_order": "none"}, "notes_on_the_results": {"notes": ["The crystal is so anisotropic that its polycrystal's moduli are only a rough guide."]}, "run_times": {"this_property": ["r²SCAN relaxation in a fixed cell for the elastic constants, 7 runs (64 atoms, 3×3×3 k-mesh): from 44 s (6 steps) to 3.0 min (7 steps) on 16 vCPUs, summing to 15 min."]}}